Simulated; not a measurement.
{"formula": "Sc6NpO12", "space_group": "R-3", "property": "relaxed structure and formation energy", "method": {"name": "r²SCAN+U (U = 1 eV on Np)", "program": "dft", "known_error": "On 18 oxides and halides of Np and Pu in our tests, each left out of the fit of its elements' energies, it missed measured formation enthalpies by 0.04 eV per atom on average, but, partly against estimated enthalpies, it put some halides 0.05 to 0.27 too low."}, "notes": ["A learned potential took the relaxation's first steps, and DFT finished it. No distortion of lower symmetry was looked for, except any that an order of spins or orbitals brings, so the crystal may be unstable against one.", "The values with spin–orbit coupling rest on a further run, with no atom moved and the spins started along c. All the others leave it out.", "The hull is built from a list of measured and predicted phases of these elements, in the same method. Most of those were relaxed by a learned potential and then loosely by DFT, which in a few left the potential's cell as it was.", "The energies of the metals with a U, and of O₂, F₂ and Cl₂, each have a shift that is fitted to measured formation enthalpies.", "A label such as O1 counts that element's sites, in the structure's order.", "The formation energy is relative to hcp Sc (ferromagnetic in r²SCAN, unlike the real metal; the moments lower that metal by about 40 meV per Sc atom), Np's fitted energy and O₂'s fitted energy.", "Our list of phases has no other structure of this formula, so none was compared.", "The moments on neptunium are the spins alone, without the orbital moment, which opposes the spin and is usually as large or larger. The real moments on neptunium, and their order, may be quite different, or they may vanish.", "Neptunium has no stable isotope, so this crystal is radioactive.", "The formation energy isn't corrected for spin–orbit coupling.", "In our tests on NpO₂ and PuO₂, the gap in r²SCAN+U was 0.9 to 1.4 eV too narrow (against the measured gaps in McCleskey et al., J. Appl. Phys. 113, 013515, 2013).", "With spin–orbit coupling a gap in r²SCAN+U is usually too narrow, so it needn't be nearer the real one than the gap without.", "r²SCAN+U can choose the wrong magnetic order, or give one to a crystal that really has none."], "caution": "Some of these results are doubtful; see the notes after them.", "structure": {"cell": {"a": 9.407, "c": 8.795}, "sites": [["Sc", "18f", 0.0286, 0.2455, 0.6362], ["Np", "3a", 0, 0, 0], ["O", "18f", 0.0211, 0.1956, 0.8778], ["O", "18f", 0.0227, 0.2137, 0.3925]], "relaxed_in": "r²SCAN+U (U = 1 eV on Np)", "before_relaxation": {"source": "a calculated one from the Alexandria database", "space_group": "R-3", "cell": {"a": 9.479, "c": 8.874}, "sites": [["Sc", "18f", 0.0281, 0.2453, 0.6358], ["Np", "3a", 0, 0, 0], ["O", "18f", 0.0198, 0.1943, 0.8774], ["O", "18f", 0.0224, 0.2136, 0.3926]]}}, "values": {"formation_energy_eV_per_atom": -3.733, "energy_above_hull_meV_per_atom": 0, "band_gap_eV": 2.91, "gap_is_direct": false, "least_direct_gap_eV": 2.93, "density_g_per_cm3": 5.16, "volume_Å3_per_atom": 11.83, "magnetic_order": "ferromagnetic", "kind_of_order_is_decided_in_this_method": false, "net_moment_μB_per_formula_unit": 1.0, "band_gap_with_spin_orbit_eV": 2.53, "dimensions_of_bonding": 3, "is_polar": false, "nearest_neighbours_Å": {"Np–O": 2.05, "Sc–O": 2.06}, "neighbours": {"Sc": "7 O (6 at 2.06 to 2.17 and 1 at 2.79 Å)", "Np": "6 O at 2.05 Å [NpO₆ octahedron, angles 85 to 95°]", "O1": "1 Np at 2.05 Å and 3 Sc (2 at 2.17 and 1 at 2.79 Å)", "O2": "4 Sc at 2.06 to 2.16 Å"}, "shortest_distances_of_other_pairs_Å": {"Sc–Sc": 3.24, "Sc–Np": 3.55}, "lowest_mixture_of_other_formulas": [{"formula": "Sc2O3", "space_group": "Ia-3", "share_of_atoms": 0.526, "formation_energy_eV_per_atom": -3.946, "structure_is_from": "the Materials Project"}, {"formula": "Sc2NpO6", "space_group": "P4_2/mnm", "share_of_atoms": 0.474, "formation_energy_eV_per_atom": -3.494, "structure_is_from": "Alexandria"}], "energy_above_that_mixture_meV_per_atom": -1}, "notes_on_the_results": {"notes": ["The lowest orders that were compared lie within 1 meV per magnetic atom of each other, so in this method the crystal would order only below about 10 K, if at all, unless other pairs of spins couple more strongly.", "Through its 7 O, Sc shares edges with 8 Sc and 1 Np, and corners with 2 Sc and 1 Np. Through its 6 O, Np shares edges with 6 Sc, and corners with 6 Sc.", "The relaxed crystal is itself among the listed phases, one from Alexandria.", "The magnetic order is undecided, since the lowest states are too close to rank with confidence.", "The gap depends on the order: in r²SCAN+U and on the same k-points, another state, with opposed spins and no net moment, has a gap that is 0.08 eV wider.", "Occupations of the f shells' natural orbitals, out of 1 for each spin, with U = 1 eV on Np: Np, majority 1.00, 0.37 × 3, 0.15, 0.11 × 2 and minority 0.28, 0.27 × 2, 0.14, 0.11 × 2, 0.00. These 5f orbitals are found without spin–orbit coupling, which would mix them, so the real states are combinations of them.", "The electrons with a U may settle in several states, and this is the lowest that a search found in this cell.", "The band gap is indirect, from Γ to the zone-boundary point k = (0.5, 0, 0.5). Both edges of the gap belong to the majority spin. The least direct gap within one spin lies at Γ. Here k is in the reciprocal axes of the conventional cell."]}, "run_times": {"relaxation_and_ground_state": ["The learned potential PET-OMat, first guess at the structure, which DFT may not use (19 atoms): 12 s on 4 vCPUs (Intel Xeon).", "r²SCAN+U single point, 7 runs (19 atoms): from 12 s (54 k-points, light settings) to 54 s (54 k-points, spin-polarised) on 4 vCPUs (Intel Xeon), summing to 3.6 min.", "r²SCAN+U single point, 6 runs (spin-polarised): from 23 s (38 atoms, 3×3×3 k-mesh, light settings) to 56 s (38 atoms, 80 k-points) on 16 vCPUs (Intel Xeon), summing to 3.5 min.", "r²SCAN+U search for the lowest filling of the orbitals, 2 runs (19 atoms, 3×3×3 k-mesh, spin-polarised, light settings): 22 s to 4.4 min each on 4 vCPUs (Intel Xeon).", "r²SCAN+U relaxation (19 atoms, 54 k-points, spin-polarised, 5 steps): 56 s on 16 vCPUs (Intel Xeon).", "r²SCAN+U single point with band energies, 3 runs (19 atoms, spin-polarised): from 13 s (54 k-points, bands at 17 k-points) to 50 s (160 k-points, bands at 71 k-points) on 16 vCPUs, summing to 1.8 min.", "r²SCAN+U+SOC single point with band energies, 2 runs (19 atoms, 54 k-points): 99 s (bands at 17 k-points) and 4.7 min (with a search for the band edges over many further k-points) on 16 vCPUs (Intel Xeon).", "Together these used 3.9 vCPU-hours."]}}